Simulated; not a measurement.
{"material": "amorphous PTaO₅ on 4H-SiC", "family": "amorphous insulators on GaN and silicon carbide", "design": {"channel": "4H-SiC", "host": "P", "guest": "Ta", "share": 0.5, "nitrogen": 0}, "what": "one cell of amorphous PTaO₅", "formula": "Ta15O75P15", "method": "Quenched from the melt with the learned potential PET-MAD, which also gave the vibrations, and relaxed with its cell in r²SCAN (our DFT code). The gap with vibrations is from one snapshot, so its difference from the gap at rest is noisy. A gap is at Γ. It passes over one filled level for every 20 anions, and up to as many empty ones that are spread over fewer than ten atoms. The optical permittivity is from r²SCAN in VASP.", "check_against_measurements": {"summary": "Barriers for holes were compared with 18 photoemission values from three groups, mostly of simple oxides on GaN. A change of insulator within one group's values was 0.63 eV off, against 1.03 eV for predicting no change, but among the metal oxides alone it was hardly better than predicting no change. Barriers for electrons failed the same check (1.6 eV off, no better than no change), and oxynitrides, the interface's own dipole and the other properties are unchecked.", "properties": {"barrier for holes": {"bar": "missed, with an error in a change of 0.63 eV, where 0.5 was allowed and predicting no change gives 1.03", "least_change_taken_as_resolved": "0.65 eV"}}, "failed": {"barrier for electrons": "an error in a change of 1.63 eV, against a bar of 0.50 and 1.60 for predicting no change"}}, "known_limit": "Against 12 measured cases on GaN and SiC, ten of this method's conduction edges were within about 0.8 eV, as often high as low. MgO's was about 3 eV too low, and that of an oxide of Al and Ti 1.5 eV too high. So a change in the barrier for electrons between insulators was no better than predicting none.", "caveats": ["By our own rule, a cell is partly crystallised if its cations' strongest Bragg peak is over half a perfect crystal's. Glassy ones have 0.15 to 0.4 of it, and some lie between.", "The hybrid's gaps of these glasses can miss those of real films by about 2 eV either way. Silica's is 9.9 eV against a measured 8.9 (Afanas'ev and Stesmans, 2000), and MgO's barriers on GaN are 2.3 eV for holes and 0.1 for electrons, against a measured 1.2 and 2.8 (Supardan and colleagues, 2019)."], "quench_ps": 13.8, "partly_crystallised": false, "density_g_cm3": 4.213, "optical_permittivity_zz": 2.861, "gap_ev": {"r2scan": 3.813, "hse06": 4.94, "dielectric_dependent_pbe0": 6.709, "dielectric_dependent_pbe0_with_vibrations": 6.583}, "cations": {"P": {"anions_around": 4.0, "median_bond_angstrom": 1.536}, "Ta": {"anions_around": 5.8, "median_bond_angstrom": 1.976}}, "largest_force_left_ev_angstrom": 0.03, "structure_from_learned_potential": {"lattice_angstrom": [[12.012, 0.0, 0.0], [0.0, 12.012, 0.0], [0.0, 0.0, 12.012]], "sites_fractional": [["O", 0.0389, 0.6254, 0.9378], ["O", 0.3909, 0.9676, 0.5215], ["O", 0.1231, 0.8021, 0.859], ["O", 0.4954, 0.3057, 0.3789], ["O", 0.0241, 0.8018, 0.0438], ["O", 0.5845, 0.1372, 0.8575], ["P", 0.1216, 0.3922, 0.6425], ["P", 0.4282, 0.9067, 0.4125], ["Ta", 0.6257, 0.9177, 0.0557], ["P", 0.3745, 0.2672, 0.3901], ["P", 0.2957, 0.7312, 0.5096], ["P", 0.7145, 0.4552, 0.6336], ["Ta", 0.1093, 0.9243, 0.1399], ["O", 0.2068, 0.2977, 0.6662], ["O", 0.1744, 0.0797, 0.5767], ["O", 0.1861, 0.2486, 0.0758], ["Ta", 0.1993, 0.1485, 0.7306], ["O", 0.5562, 0.9035, 0.4289], ["O", 0.1746, 0.2058, 0.8761], ["Ta", 0.7613, 0.3114, 0.1502], ["O", 0.8242, 0.1557, 0.1464], ["O", 0.829, 0.9914, 0.269], ["O", 0.2961, 0.3647, 0.4044], ["P", 0.1015, 0.2586, 0.9741], ["O", 0.9421, 0.3688, 0.3918], ["O", 0.9938, 0.1627, 0.5085], ["O", 0.6675, 0.729, 0.8156], ["O", 0.7673, 0.8154, 0.4011], ["O", 0.1866, 0.0478, 0.1861], ["O", 0.3626, 0.182, 0.4813], ["O", 0.0946, 0.4338, 0.2763], ["Ta", 0.7037, 0.4254, 0.9243], ["O", 0.342, 0.212, 0.274], ["Ta", 0.6909, 0.9548, 0.3558], ["O", 0.7394, 0.4515, 0.0796], ["O", 0.7868, 0.9978, 0.4918], ["O", 0.0345, 0.1129, 0.709], ["O", 0.779, 0.2318, 0.5162], ["P", 0.1933, 0.9107, 0.8827], ["O", 0.5793, 0.0626, 0.0623], ["O", 0.1889, 0.7991, 0.4571], ["O", 0.7238, 0.3243, 0.3098], ["O", 0.3539, 0.0205, 0.058], ["Ta", 0.8089, 0.6798, 0.7464], ["O", 0.3059, 0.7562, 0.6274], ["O", 0.635, 0.9055, 0.2158], ["O", 0.2868, 0.6109, 0.4708], ["P", 0.0937, 0.7602, 0.3765], ["O", 0.2074, 0.9822, 0.7824], ["O", 0.6363, 0.4076, 0.5476], ["P", 0.6303, 0.0285, 0.8006], ["O", 0.7205, 0.5861, 0.6468], ["O", 0.1397, 0.9729, 0.9781], ["Ta", 0.0049, 0.4892, 0.8563], ["O", 0.8277, 0.7944, 0.6414], ["O", 0.3549, 0.1431, 0.7132], ["O", 0.9315, 0.5836, 0.7443], ["O", 0.7413, 0.0346, 0.7511], ["O", 0.8785, 0.4142, 0.8843], ["O", 0.9132, 0.5487, 0.282], ["P", 0.9649, 0.4389, 0.2774], ["O", 0.1319, 0.4461, 0.5318], ["O", 0.5928, 0.5669, 0.9413], ["O", 0.0919, 0.8429, 0.2767], ["O", 0.124, 0.4717, 0.7437], ["O", 0.9987, 0.9606, 0.5607], ["Ta", 0.6452, 0.2558, 0.4282], ["Ta", 0.301, 0.1582, 0.1329], ["Ta", 0.2188, 0.5059, 0.3577], ["O", 0.7862, 0.9645, 0.064], ["O", 0.7834, 0.6013, 0.9076], ["O", 0.3875, 0.9545, 0.3081], ["P", 0.0166, 0.7525, 0.9287], ["O", 0.6455, 0.1131, 0.3631], ["O", 0.5652, 0.1821, 0.5607], ["P", 0.3521, 0.8937, 0.0483], ["O", 0.7339, 0.2714, 0.9817], ["P", 0.6699, 0.6665, 0.9302], ["O", 0.6693, 0.7514, 0.0229], ["O", 0.4102, 0.2217, 0.0431], ["O", 0.9847, 0.777, 0.4377], ["P", 0.0459, 0.0748, 0.5859], ["O", 0.2584, 0.843, 0.1172], ["O", 0.4666, 0.8469, 0.0605], ["Ta", 0.453, 0.0907, 0.6027], ["O", 0.0969, 0.385, 0.9473], ["O", 0.9191, 0.3569, 0.1894], ["O", 0.5361, 0.0052, 0.7086], ["O", 0.3048, 0.5325, 0.2475], ["O", 0.9154, 0.7753, 0.8582], ["O", 0.3124, 0.8692, 0.921], ["Ta", 0.9118, 0.3052, 0.5255], ["O", 0.8347, 0.4287, 0.5953], ["O", 0.0074, 0.332, 0.6564], ["O", 0.6955, 0.416, 0.7541], ["Ta", 0.8654, 0.8684, 0.5094], ["Ta", 0.568, 0.2188, 0.9992], ["P", 0.8501, 0.0331, 0.1508], ["O", 0.975, 0.0082, 0.1333], ["O", 0.6082, 0.2637, 0.1466], ["O", 0.617, 0.9359, 0.8914], ["O", 0.5585, 0.3607, 0.9257], ["O", 0.9963, 0.2014, 0.9902], ["O", 0.1161, 0.644, 0.3398], ["O", 0.392, 0.7809, 0.4314]]}, "structure_after_r2scan": {"lattice_angstrom": [[12.3, -0.067, -0.175], [-0.067, 11.758, -0.195], [-0.175, -0.195, 11.941]], "sites_fractional": [["O", 0.0421, 0.614, 0.9278], ["O", 0.3986, 0.9758, 0.5065], ["O", 0.128, 0.7913, 0.8525], ["O", 0.4991, 0.3125, 0.386], ["O", 0.0351, 0.7958, 0.0394], ["O", 0.5734, 0.1379, 0.8577], ["P", 0.1091, 0.3856, 0.6643], ["P", 0.4381, 0.9084, 0.4005], ["Ta", 0.6152, 0.921, 0.0572], ["P", 0.3797, 0.2801, 0.3948], ["P", 0.2974, 0.7368, 0.4935], ["P", 0.7236, 0.4559, 0.6334], ["Ta", 0.1035, 0.9343, 0.1314], ["O", 0.1935, 0.2925, 0.6842], ["O", 0.1752, 0.075, 0.5835], ["O", 0.1939, 0.2679, 0.0831], ["Ta", 0.2099, 0.1393, 0.741], ["O", 0.5615, 0.896, 0.4253], ["O", 0.1869, 0.1937, 0.8905], ["Ta", 0.7549, 0.3196, 0.1493], ["O", 0.8228, 0.1626, 0.1496], ["O", 0.8257, 0.9942, 0.2678], ["O", 0.3025, 0.381, 0.4018], ["P", 0.1105, 0.2567, 0.9788], ["O", 0.9386, 0.3325, 0.3848], ["O", 0.9941, 0.1595, 0.5354], ["O", 0.6783, 0.7415, 0.8105], ["O", 0.7693, 0.8053, 0.3926], ["O", 0.1816, 0.0633, 0.1763], ["O", 0.3621, 0.2002, 0.4895], ["O", 0.0858, 0.4247, 0.2829], ["Ta", 0.7017, 0.4304, 0.9234], ["O", 0.3464, 0.2165, 0.2791], ["Ta", 0.6953, 0.951, 0.3569], ["O", 0.7276, 0.4627, 0.0804], ["O", 0.8005, 0.9921, 0.4895], ["O", 0.0466, 0.0959, 0.7262], ["O", 0.7876, 0.2339, 0.5141], ["P", 0.199, 0.9011, 0.8819], ["O", 0.576, 0.0707, 0.0667], ["O", 0.1912, 0.8036, 0.4447], ["O", 0.721, 0.3251, 0.3126], ["O", 0.3513, 0.0247, 0.0611], ["Ta", 0.8155, 0.686, 0.7476], ["O", 0.3136, 0.7624, 0.6123], ["O", 0.6355, 0.9038, 0.2153], ["O", 0.2831, 0.6129, 0.4521], ["P", 0.0967, 0.7654, 0.3597], ["O", 0.2229, 0.9701, 0.7827], ["O", 0.6467, 0.4057, 0.5432], ["P", 0.6161, 0.0239, 0.8031], ["O", 0.7211, 0.5874, 0.647], ["O", 0.1413, 0.9696, 0.9717], ["Ta", 0.9953, 0.4697, 0.8454], ["O", 0.841, 0.7869, 0.6326], ["O", 0.3587, 0.1496, 0.7158], ["O", 0.9215, 0.5739, 0.7455], ["O", 0.7274, 0.0248, 0.7636], ["O", 0.872, 0.4154, 0.9009], ["O", 0.9214, 0.5414, 0.3437], ["P", 0.9597, 0.4324, 0.299], ["O", 0.0805, 0.3958, 0.5408], ["O", 0.5924, 0.5727, 0.9181], ["O", 0.0894, 0.8577, 0.2707], ["O", 0.1318, 0.4914, 0.7359], ["O", 0.0057, 0.9498, 0.5628], ["Ta", 0.6517, 0.2594, 0.4327], ["Ta", 0.3022, 0.1674, 0.1343], ["Ta", 0.2181, 0.5082, 0.3319], ["O", 0.7739, 0.9689, 0.0612], ["O", 0.7807, 0.6067, 0.908], ["O", 0.4048, 0.9581, 0.2942], ["P", 0.0261, 0.7422, 0.9227], ["O", 0.6475, 0.1088, 0.3688], ["O", 0.5682, 0.1848, 0.5634], ["P", 0.3479, 0.8943, 0.0594], ["O", 0.7276, 0.2732, 0.984], ["P", 0.6704, 0.6734, 0.9203], ["O", 0.6636, 0.7555, 0.0193], ["O", 0.4063, 0.2285, 0.0407], ["O", 0.9913, 0.7715, 0.4221], ["P", 0.0508, 0.0649, 0.5999], ["O", 0.2542, 0.85, 0.1263], ["O", 0.4604, 0.8483, 0.0727], ["Ta", 0.4533, 0.0993, 0.6002], ["O", 0.0987, 0.3785, 0.9354], ["O", 0.9037, 0.3823, 0.1911], ["O", 0.5279, 0.0035, 0.7035], ["O", 0.2908, 0.5188, 0.2134], ["O", 0.9254, 0.7738, 0.855], ["O", 0.3107, 0.8585, 0.9308], ["Ta", 0.922, 0.3059, 0.5347], ["O", 0.8411, 0.4322, 0.5937], ["O", 0.9963, 0.3411, 0.7121], ["O", 0.7055, 0.4111, 0.7505], ["Ta", 0.8733, 0.8572, 0.4992], ["Ta", 0.558, 0.2257, 0.9995], ["P", 0.8437, 0.0358, 0.1496], ["O", 0.9648, 0.0063, 0.129], ["O", 0.602, 0.2817, 0.1457], ["O", 0.5927, 0.9328, 0.892], ["O", 0.5582, 0.365, 0.9215], ["O", 0.0111, 0.1943, 0.0005], ["O", 0.1233, 0.6513, 0.3088], ["O", 0.3895, 0.7835, 0.4143]]}, "run_times": ["r²SCAN and HSE06 on the channel's crystal in our DFT code (8 atoms): 8 s on 16 vCPUs (Intel Xeon).", "melt, quench and vibrations of the glass with PET-MAD, 6 runs (105 atoms): 805 to 1,474 s each on 4 vCPUs (AMD EPYC, Intel Xeon).", "r²SCAN relaxation of the glass in our DFT code, 6 runs (105 atoms): 225 to 546 s each on 16 vCPUs (AMD EPYC, Intel Xeon).", "levels of the glass in our DFT code, once with HSE06 and twice with dielectric-dependent PBE0, 6 runs (105 atoms): 241 to 330 s each on 16 vCPUs (AMD EPYC).", "melt and quench of the insulator on the channel with PET-MAD, 10 runs (278 atoms): 673 to 1,725 s each on 16 vCPUs (AMD EPYC, Intel Xeon).", "r²SCAN relaxation of the stack in our DFT code, 10 runs (374 atoms): 181 to 528 s each on 16 vCPUs (AMD EPYC, Intel Xeon)."]}